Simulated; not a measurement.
{"formula": "AgInSe2", "space_group": "I-42d", "property": "spin–orbit splittings at the band edges", "method": {"name": "r²SCAN with spin–orbit coupling", "program": "dft", "known_error": "In our tests on 11 semiconductors with no atom heavier than tellurium, r²SCAN's split-off energies were typically 5% under the measured ones (in Carrier and Wei, arXiv:cond-mat/0403409), while its gaps are usually too narrow, and its spin splittings have had only one test against measurement (Sakano et al., arXiv:1205.3005)."}, "notes": ["The bands, and so the gap, were made self-consistent with spin–orbit coupling, with no atom moved.", "Coordinates of k are in the reciprocal axes of the conventional cell.", "The remaining notes are on the crystal's structure and ground state.", "r²SCAN+rVV10 puts Cu's and Ag's filled d levels too high, so such a compound's gap is typically 0.6 to 1.1 eV too narrow, and can close."], "caution": "Some of these results are doubtful; see the notes after them.", "values": {"r²SCAN_gap_without_the_coupling_eV": 0.41, "r²SCAN_gap_with_the_coupling_eV": 0.37, "valence_top_at": "near k = (0.02, 0, 0)", "conduction_bottom_at": "Γ", "valence_split_off_energy_eV": 0.2, "valence_spin_splitting_meV": 8, "valence_spin_splitting_coefficient_α_eV_Å": 0.26, "conduction_spin_splitting_meV": 0, "conduction_spin_splitting_coefficient_α_eV_Å": 0.12}, "measured": ["The measured band gap is 1.24 eV, at 80 K, by optical absorption, on a single crystal, taken here to be of the form with space group I-42d (Bodnar, 2008).", "A measured gap includes the effects of vibrations and of spin–orbit coupling, which usually narrow it, and an optical one is lower again by the exciton's binding. Where the gap is indirect, a value that isn't said to be direct or indirect may be the lowest direct gap.", "Measured: band gap 1.24 eV (chalcopyrite).", "Measured: band gap 1.2 eV."], "structure": {"cell": {"a": 6.124, "c": 11.774}, "sites": [["Ag", "4a", 0, 0, 0], ["In", "4b", 0, 0, 0.5], ["Se", "8d", 0.2556, 0.25, 0.125]], "relaxed_in": "r²SCAN+rVV10", "starting_structure": "a measured one from the Crystallography Open Database"}, "ground_state": {"method": "r²SCAN+rVV10", "program": "dft", "energy_above_hull_meV_per_atom": 0, "magnetic_order": "none"}, "notes_on_the_results": {"notes": ["r²SCAN's gap with the coupling, 0.37 eV, is well under HSE06's with spin–orbit coupling, 0.89, which can make the spin splittings many times too large.", "Without the coupling, the valence edge at Γ has three levels within 180 meV. With it, the second pair of levels there lies 141 meV lower than the first, and the third 312 meV lower. That fits one threefold level which the crystal field has split, with a split-off energy of 205 meV, though the levels' orbitals weren't examined.", "Without the coupling, the conduction edge isn't a threefold level that lies clear of the other bands, so it gets no split-off energy.", "Spins at the valence edge: the band's two branches lie 8.5 meV apart. The edge lies 0.016 Å⁻¹ from Γ, where time reversal makes them meet, and 1.8 meV higher than the band there. Near Γ they part by 2αk, with a linear coefficient α of 0.26 eV Å across [0 0 1] and next to nothing along it. The spins turn the opposite way to k as k goes round the point, in Dresselhaus's pattern. Their component along any one axis makes up at most 50% of their squared length, with each direction of k weighted by its splitting squared.", "Spins at the conduction edge: the band's two branches lie within 1 meV of each other. Near Γ they part by 2αk, with a linear coefficient α of 0.12 eV Å across [0 0 1] and next to nothing along it. The spins turn the opposite way to k as k goes round the point, in Dresselhaus's pattern. Their component along any one axis makes up at most 50% of their squared length, with each direction of k weighted by its splitting squared."]}, "run_times": {"this_property": ["r²SCAN single point, 2 runs (8 atoms): 12 s (75 k-points) and 18 s (200 k-points) on 4 vCPUs (AMD EPYC).", "r²SCAN single point with band energies, 2 runs (8 atoms, 5×5×5 k-mesh): 8 s (bands at 3 k-points) and 47 s (bands at 70 k-points) on 4 vCPUs (AMD EPYC).", "r²SCAN+SOC single point with band energies (8 atoms, 75 k-points, with a search for the band edges): 2.0 min on 16 vCPUs (AMD EPYC).", "Together these used 38 vCPU-minutes."]}}